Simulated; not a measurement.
{"step": "CH3* → CH2* + H*", "face": "RhAl(110)", "about": "Part of a network of reactions for the thermal atomic layer deposition of RhAl on itself. The slab was cut from the crystal at rev-vdW-DF2's lattice (a = 2.990 Å), and is 6.4 Å thick, with its lowest 50% of atoms held and Al and Rh outermost. In rev-vdW-DF2 it had the lowest surface energy of 8 endings of 5 low-index faces that aren't polar, each in its smallest cell, at chemical potentials midway between those of the film's equilibria with its two neighbouring solids. In rev-vdW-DF2's tests of this slab with Cl, CO and an adatom, a finer k-mesh than the energies' moved an energy of adsorption by up to 0.04 eV (2.3%), a wider cell (where the site was the same) by 0.009 eV (0.5%), and more held layers by 0.06 eV (3.7%), where the percentages are of those energies' mean size.", "method": "Plane-wave PAW DFT in our DFT code. rev-vdW-DF2 made the structures and vibrations, from starts that learned potentials proposed, and r²SCAN+rVV10, optB88-vdW and RPBE are single points on those structures. optB88-vdW is close kin to rev-vdW-DF2, so their agreement shows little, and RPBE has no dispersion, so it binds large fragments too weakly. A star marks what is adsorbed. Each fragment is alone in its cell on a clean face, where a film that grows is crowded and rough. Energies are electronic, with no zero-point energy unless they say so. The slab is Al32Rh32, with its lowest 32 atoms held, in a cell of 1.01 nm² by 22.5 Å, with a dipole correction. Its k-mesh is 2×2 shifted for structures and 3×3 for energies, which are extrapolated from a Gaussian smearing of 0.2 eV. Each energy had a search for lower electronic states. rev-vdW-DF2's also tested for a magnet, and the other methods have spin only where it found one. Wavenumbers are with the slab held still, so by the reduced mass the stretch of a bond to one of its atoms is too low, by up to about half where that atom is much the lighter. Reactants and products are each at their lowest found, and apart, from runs that aren't among those timed here. Atoms count as bonded within 1.22 times the sum of their covalent radii plus 0.1 Å, and hollows of different stacking aren't told apart.", "search": "The learned potential PET-MAD began 18 scans and 40 guesses with the bonds half made, and refined the lowest, which it also tried at 24 other places. Another learned potential climbed from 32 copies of the lowest tops. DFT tried 2 of the lowest paths, and a lower one may exist. Moves between sites and conformers are taken to be faster than the step. One calculator jumped between all these structures, which is the likely cause of any warning on its trajectory's energy.", "known_errors": ["Against 15 barriers of small molecules on Ru, Rh, Ir and NiAl, derived from measurements (three are those of functionals that match molecular beams, one of them RPBE), the mean absolute error was 0.41 eV (46% of the mean size) in rev-vdW-DF2, 0.50 (55%) in r²SCAN+rVV10, 0.35 (39%) in optB88-vdW and 0.16 (18%) in RPBE. On average rev-vdW-DF2 put the 7 from the gas 0.56 eV (77%) too low, the 5 splittings on the surface 0.29 eV (31%) too low and the 3 recombinations 0.28 eV (22%) too high. In rev-vdW-DF2, 29 differences between them of over 0.2 eV (0.87 on average) were 58% off, and 86% had the right sign. So rev-vdW-DF2 missed our pass mark (0.2 eV and 25%, with differences under 50% off and 85% right in sign). RPBE met it. Trends between faces are barely tested. No measured case had a halogen, a precursor or a large ligand, or was on Mo or a silicide.", "A random 162 steps were searched again on PET-MAD alone, about three times as hard and from another seed. In rev-vdW-DF2 its top was over 0.1 eV lower (about 14% of a typical barrier) in 24, and that much higher in 11. Only 10 of the lower ones were converged saddles that lead to the products, and those were at most 0.5 eV lower.", "As a test of the program alone, VASP made r²SCAN+rVV10 single points on the same structures for 1099 steps of smaller fragments without spin. Its barriers differed from our DFT code's by a mean 0.004 eV (0.6% of their mean size), and by at most 0.03."], "outcome": "The top is a saddle that was converged on DFT's forces, with a negative curvature along its mode. DFT relaxations from its two sides gave the structures before and after it. Those could stop at 0.05 eV/Å, so either may be a shelf and no true minimum.", "top_above_the_reactants_eV": {"rev-vdW-DF2": 0.64, "r²SCAN+rVV10": 0.7, "optB88-vdW": 0.71, "RPBE": 0.7, "range": "0.07 eV, 10% of their mean size (0.07 eV without RPBE)"}, "reaction_energy_eV": {"rev-vdW-DF2": 0.26, "r²SCAN+rVV10": 0.29, "optB88-vdW": 0.32, "RPBE": 0.34, "range": "0.08 eV, 26% of their mean size (0.06 eV without RPBE)", "signs": "agree"}, "rates": {"about": "By transition-state theory, at kT/h over the highest in free energy of the top and the two sides, with no tunnelling, diffusion or count of equivalent paths. Where two fragments meet, a constant is per site, and is to be multiplied by both coverages. The adsorbate's atoms vibrate harmonically on a rigid slab, with imaginary modes and those under 50 cm⁻¹ raised to that, which understates the entropy of what is loosely bound.", "°C": [200, 300, 400], "forward": {"rev-vdW-DF2_zero_point_change_to_the_top_eV": -0.12, "rev-vdW-DF2_prefactor_over_the_top_at_300_°C_per_s": "5.6e+12", "log10_rate_constant_per_s": {"rev-vdW-DF2": [7.1, 8.1, 8.9], "r²SCAN+rVV10": [6.5, 7.6, 8.4], "optB88-vdW": [6.4, 7.5, 8.4], "RPBE": [6.5, 7.7, 8.5], "range": [0.7, 0.6, 0.5], "range_without_RPBE": [0.7, 0.6, 0.5]}}, "backward": {"rev-vdW-DF2_zero_point_change_to_the_top_eV": 0.02, "rev-vdW-DF2_prefactor_over_the_top_at_300_°C_per_s": "1.3e+13", "log10_rate_constant_per_s": {"rev-vdW-DF2": [8.8, 9.6, 10.1], "r²SCAN+rVV10": [8.5, 9.4, 10.0], "optB88-vdW": [8.7, 9.5, 10.1], "RPBE": [9.0, 9.8, 10.3], "range": [0.5, 0.4, 0.3], "range_without_RPBE": [0.3, 0.2, 0.1]}}}, "in_rev-vdW-DF2": {"apart": {"CH3*": "C to 1 Al and 2 Rh", "CH2*": "C to 1 Al and 2 Rh", "H*": "H to 1 Al and 2 Rh"}, "along_the_path": {"before": {"eV_against_the_top_on_the_structures_mesh": -0.66, "parting_C1–H3_Å": 1.11, "bonded": "C to 1 Al and 2 Rh"}, "top": {"eV_against_the_top_on_the_structures_mesh": 0.0, "parting_C1–H3_Å": 1.73, "bonded": "C to 1 Al and 2 Rh; H to 1 Rh"}, "after": {"eV_against_the_top_on_the_structures_mesh": -0.37, "parting_C1–H3_Å": 3.19, "bonded": "C to 1 Al and 2 Rh; H to 2 Rh"}}, "at_the_top": {"bonds_to_the_slab_Å": {"C1–Rh(s)": [2.17, 2.18], "C1–Al(s)": [2.23], "H3–Rh(s)": [1.62]}, "own_bonds_Å": {"C1–H2": 1.1, "C1–H4": 1.12}, "bader_charge_e": -0.52, "bader_charges_e": {"C1": -0.55, "H2": 0.07, "H3": -0.03, "H4": -0.01}, "work_function_eV": {"clean": 5.05, "with_it": 4.76}, "d_band_centre_of_the_bonded_atoms_when_clean_eV": -1.61, "largest_move_of_a_slab_atom_Å": 0.2, "wavenumbers_cm-1": "722i 187 279 298 483 562 793 922 1394 1853 2801 3021", "structure_Å": "C1 0.00 0.00 1.48; H2 -0.42 0.62 2.28; H3 -1.36 -1.06 1.61; H4 0.71 -0.67 2.02; Al(s) 1.36 -0.92 -0.04; Rh(s) -1.34 -0.85 0.00; Rh(s) 0.31 1.46 -0.11"}}, "run_times": ["a search for a fragment's poses with the learned potential PET-MAD (68 atoms): 46 s on 16 vCPUs (AMD EPYC).", "a search for a step's saddles with the learned potential PET-MAD (68 atoms): 237 s on 16 vCPUs (AMD EPYC).", "rev-vdW-DF2 search for a saddle and its ends in our DFT code, with the learned potential PET-MAD choosing the steps (68 atoms): 313 s on 16 vCPUs (AMD EPYC).", "rev-vdW-DF2 relaxation of a slab in our DFT code (64 atoms): 21 s on 16 vCPUs (AMD EPYC).", "rev-vdW-DF2 single point on a slab in our DFT code, with a search for lower electronic states, 3 runs (64 to 68 atoms): 12 to 139 s each on 16 vCPUs (AMD EPYC).", "r²SCAN+rVV10 single point on a slab in our DFT code, with a search for lower electronic states, 2 runs (64 to 68 atoms): 55 to 64 s each on 16 vCPUs (AMD EPYC).", "optB88-vdW single point on a slab in our DFT code, with a search for lower electronic states, 2 runs (64 to 68 atoms): 19 to 26 s each on 16 vCPUs (AMD EPYC).", "RPBE single point on a slab in our DFT code, with a search for lower electronic states, 2 runs (64 to 68 atoms): 16 to 20 s each on 16 vCPUs (AMD EPYC).", "searches for saddles and their ends with a learned potential, and not DFT (68 atoms): 11 s on one shared H100.", "rev-vdW-DF2 force constants of an adsorbate by finite differences in our DFT code (68 atoms): 168 s on 16 vCPUs (AMD EPYC)."]}